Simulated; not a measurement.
{"formula": "V5Fe6Ga", "space_group": "Immm", "property": "plasma frequency and Fermi velocity", "method": {"name": "r²SCAN", "program": "The DFT code and BoltzTraP2 26.3.1", "known_error": "In our tests on 28 metals, its plasma frequencies missed the measured ones by 13% in the median and were mostly too high, most of all in the magnets Fe and FeSn, at 1.7 and 2.6 times the measured."}, "notes": ["BoltzTraP2 interpolated the bands from 1634 irreducible k-points. The sums over the Fermi surface are at 300 K, without spin–orbit coupling. The plasma frequency is Drude's, unscreened. All electrons are taken to have one mean free path λ, which isn't calculated. Correlations that make electrons heavier are left out.", "These are the figures of the magnetic order that is given, and can change much with that order.", "The remaining notes are on the crystal's structure and ground state.", "r²SCAN puts the magnetic metals Cr, Fe and Co too low in energy beside many of their compounds, so one that has been made can seem unstable, most of all where that element is among its competing phases.", "r²SCAN can give a metal moments that are too large, or that the real one lacks, and can choose the wrong order."], "values": {"plasma_frequency_eV": 3.13, "rms_fermi_velocity_1e5_m_per_s": 2.17, "resistivity_times_mean_free_path_1e-16_ohm_m2": 12.3, "lowest_plasma_frequency_eV": 2.63, "highest_plasma_frequency_eV": 3.5, "resistivity_times_mean_free_path_along_best_axis_1e-16_ohm_m2": 10.9, "resistivity_times_mean_free_path_along_worst_axis_1e-16_ohm_m2": 15.7, "spin_polarisation_of_current_percent": 18}, "structure": {"cell": {"a": 4.147, "b": 5.886, "c": 12.429}, "sites": [["V", "2a", 0, 0, 0], ["V", "4i", 0, 0, 0.3382], ["V", "4j", 0.5, 0, 0.1683], ["Fe", "4h", 0, 0.2632, 0.5], ["Fe", "8l", 0, 0.2446, 0.1702], ["Ga", "2d", 0.5, 0, 0.5]], "relaxed_in": "r²SCAN", "starting_structure": "a calculated one from the Alexandria database"}, "ground_state": {"method": "r²SCAN", "program": "dft", "energy_above_hull_meV_per_atom": 94, "magnetic_order": "ferrimagnetic"}, "notes_on_the_results": {"notes": ["The plasma frequency is 3.50 eV along b, 3.19 along a and 2.63 along c, with a root mean square of 3.13.", "The resistivity times λ is 10.9 × 10⁻¹⁶ Ω m² along b, 11.3 along a and 15.7 along c, with a harmonic mean of 12.3.", "The mean plasma frequency is 2.41 eV for the majority spin and 2.00 eV for the minority spin, which add in squares. In these sums the two spins have 0.43 and 0.57 states per eV and atom, with root-mean-square velocities of 2.55 and 1.84 × 10⁵ m/s. With one relaxation time, the current's spin polarisation is 18%, in favour of the majority spin."]}, "run_times": {"this_property": ["r²SCAN single point with band energies, 11 runs (12 atoms, 560 k-points, spin-polarised): from 26 s (bands at 320 k-points) to 47 s (bands at 408 k-points) on 16 vCPUs (AMD EPYC), summing to 6.8 min.", "BoltzTraP2, band interpolation and Boltzmann transport, 4 runs (12 atoms): from 7 s (19 bands, 93 irreducible k-points) to 32 s (19 bands, 1,634 irreducible k-points) on 4 vCPUs (AMD EPYC), summing to 58 s.", "Together these used 1.9 vCPU-hours."]}}